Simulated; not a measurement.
{"film": "Mo", "face": "Mo(110)", "precursor": "MoBr4", "co_reactants": ["HCOOH"], "about": "A calculated cycle of thermal atomic layer deposition (ALD), in growth on one face of the film itself, so it says nothing of nucleation on another material. Its values are calculated, and use a measurement only where they say so. The precursor and the process may never have been tried, and volatility wasn't calculated. * marks an adsorbed species, (g) a gas and (s) a solid. Formulas show which atoms are joined, and no multiple bonds.", "caveat": "In rev-vdW-DF2's tests of this slab with Cl, CO and an adatom, a finer k-mesh than the energies' moved an energy of adsorption by up to 0.03 eV (1.5%), a wider cell (where the site was the same) by 0.02 eV (0.8%), and more held layers by 0.02 eV (0.9%), where the percentages are of those energies' mean size.", "series": ["Thermal ALD on Mo(110) with HCOOH, in which the metal's precursor changes", "Thermal ALD on Mo(110) from MoBr4, in which the co-reactant changes", "Thermal ALD from MoBr4 and HCOOH, in which the film or its face changes"], "conditions": "MoBr4 at 10 Pa for 2 s, then HCOOH at 100 Pa for 10 s, each followed by 5 s in vacuum.", "method": {"slab": "The slab was cut from the crystal at rev-vdW-DF2's lattice (a = 3.149 Å), and is 6.7 Å thick, with its lowest 50% of atoms held.", "dft": "Plane-wave PAW DFT in our DFT code. Each adsorbed fragment and each step was calculated alone on a slab about 11 to 14 Å wide. Learned potentials proposed poses and paths, and rev-vdW-DF2 gave the structures and the adsorbates' harmonic vibrations. r²SCAN+rVV10, optB88-vdW and RPBE are single points on those. optB88-vdW is close kin to rev-vdW-DF2, so their agreement shows little. RPBE has no dispersion, and can leave a molecule unbound on those structures, which acts as a false barrier to its landing, so its kinetics means little for bulky precursors.", "network": "The steps were listed by rule: the loss of each ligand, the scissions of small fragments, chosen transfers of H and of ligands, and the ways to volatile products. A step outside that list may be faster. A metal complex or silane that any of our cycles doses is taken only in the pose in which it lands, even where a step makes it on the face. Some have a form that is lower by 0.2 to about 2 eV, so such a step can be far too slow. No step here joins C* to C2*, which can matter. ", "rates": "Harmonic transition-state theory, on the adsorbates' own modes less a saddle's lowest, with those under 50 cm⁻¹ raised to that, and ideal gases with their full entropy. There's no tunnelling, and equivalent paths count once. Diffusion and a molecule's landing in its adsorbed state are assumed to have no barrier. An atom joins or leaves a solid, with no barrier, as a bare adatom. On a flat face a lone one usually lies well above the solid, so the last ligand may leave more easily at a real step or island. A metal atom can also do so with one of the face's O, as at a kink, and in a further run with one halogen. Either can give etching, which may or may not be real. Where DFT's layers of a compound film's own elements, or of Al or Zn, gather into islands, atoms also pass straight between those and the solids, which can speed etching as well as growth, though a step's values are a lone adatom's. Other atoms first have to leave theirs.", "simulation": "Our own mean-field rate equations, with 15 sites a nm² and nothing fitted to measurements, ran from the clean face for up to 100 cycles. Residues can go on building up for thousands, so even a growth that isn't marked as still changing may later fall, or stop. By-products never return, one with a metal, Si or B but no C or H leaves no faster than its vapour pressure in that functional allows (where it isn't also a reactant, and the calculated solids and 100 Pa of O2 can make it up; RPBE's is often many powers of ten above the others', and can give false etching), and the face keeps its structure. In a cycle, residues stay on top and block the face, and a solid that their chemical potentials favour is only noted. The precursor was also run by itself, on the steps that all its cycles on this face share, and once more with its metal's carbides, nitrides, oxides and phosphides free to grow and one atomic layer of the film within reach. Any carbon of its own can also become graphite, with no barrier, in a third such run, and in no other. In those three its own O, and its N except on a nitride, are crowded as its other fragments are. No other solid has a surface of its own, so the model can miss the growth of an oxide that ends a real window. The cycles ended sooner only where they repeated exactly, or were very slow to integrate. Any others are marked as still changing if their deposit varied by over 5% plus 0.005 atoms a nm² in the last 30, unless they swing. A swing's mean can depend on the time steps. Bare foreign adatoms that are under 1e-20 a site name no solid, unless the face also holds islands of them, or bare carbon chains.", "crowding": "A fragment's binding weakens as in DFT's layers of it, or of one with the same two or more atoms other than H, and steeply beyond the densest, which a small cell can make too sharp for a large ligand. Any other, and NH3, is raised by the layer's spreading pressure times its van der Waals footprint, and if it's volatile by at most its binding. Any attraction in DFT's layers is left out, unless single atoms gather into islands. A gas with a calculated vapour pressure counts as volatile above 1e-4 Pa, a sharp switch that can itself start or stop the growth. Only this cycle's own layers lend their curves, so another cycle on this face may crowd the same fragment differently. A molecule that may lie on top of the layer takes almost no room, so one that evaporates slowly can pile up past a layer. A metal complex's saddle is raised as its reactants are, and any other by the mean of its two sides. There are no hydrogen bonds between unlike species, so NH3 and H2O are hindered too much. In 5678 of our rev-vdW-DF2 calculations of a fragment or a saddle in a layer of another, made after this rule was chosen, the mean rise was 0.52 eV, and 0.80 eV by this rule, whose mean error was 0.50 eV (77% of the rises' mean size). 40% of those layers were of O, CO, Cl or F, and 75% on pure metals. A full layer can jam, since a step's products need their whole size in it, which can give a false lack of growth. Growth can be very sensitive to those sizes: making one residue 7% smaller cut one cycle's a hundredfold, and giving fragments that differ only in H their own sizes, in place of one, moved some onsets by over 200 K, in several functionals alike. The model also assumes that H crowds only H, that bare metal atoms crowd only each other, that a co-reactant's own O, N, halogen, Si, B, Al or Zn species crowd only each other (but for O beside a halide or oxide precursor), and that all the rest crowd each other. In DFT's layers those groups do crowd each other. The assumption stands in for a real layer's defects and for reactions on top of it, so the groups' amounts can add up to more than a real face holds. One further run has a single group."}, "checks_against_measurements": ["This model missed our pass mark against published processes (70% of each outcome right, and temperatures within 50 K, better than guessing their median and 75% in order). So did an earlier version, whose cases guided its changes. It ran at its own doses, on flat faces, and is fitted to no case, but wasn't built blind to any. Growth counted, self-limited or not, at any temperature that the paper tried, unless one foreign solid stayed favoured. The figures are rev-vdW-DF2's. Its new cases are too few for a pass. Of 6 processes that grew the metal, it grew it in 3, but all of those are just old cases with one more dose. In 6 that grew an oxide or a nitride, it grew no metal, but nothing else either. For 7 precursors, its temperatures of decomposition were a mean 219 K from the published ones (42% of the absolute temperature; +162 K with its sign), or 120 K (23%; +40 K) if their carbon can become graphite, against 85 K for guessing their median. Many of the published ones are only upper bounds, and one is disputed. On the old cases, which are no test of the changes, it grew the metal in 19 of the 24 that did (RPBE in 4, and rev-vdW-DF2 in 2 if every adsorbate crowds every other), and wrongly in 3 of the 11 that didn't. It was off by 78 K (16%; +58 K) in 18 lowest reported temperatures of growth, against 47 K for guessing, and by 267 K (50%; +255 K) in 8 of decomposition, or 126 K (24%; +37 K) with graphite, against 86 K. Temperatures outside 50 to 650 °C count as those ends, and without graphite 9 of the 15 precursors didn't decompose below 650 °C. Most of the processes that grew the metal burn the ligands of Ru, Rh or Ir, and none confirms the model's growth from a chloride, or of a silicide or an aluminide.", "Against the tabulated enthalpies of 26 whole reactions of 12 precursors (halides, carbonyls and RuO₄), for each molecule of precursor, the mean absolute error was 1.57 eV (47% of the mean size) in rev-vdW-DF2, 1.59 (47%) in r²SCAN+rVV10, 1.94 (57%) in optB88-vdW and 1.76 (52%) in RPBE. Every one was too far uphill in every method, so the methods' spread doesn't show this error. VASP repeated three of them in all but RPBE, and was a further 0.05 to 0.36 eV uphill (2% to 13% of the error). In rev-vdW-DF2, 93 differences between them of over 0.3 eV (5.1 on average) were 15% off, and 95% had the right sign. So rev-vdW-DF2 missed our pass mark (0.5 eV and 15%). For 3 that burn two precursors' ligands, the mean absolute error was 5.53 eV (8.9% of the mean size) in rev-vdW-DF2, 4.46 (7.1%) in r²SCAN+rVV10, 5.67 (9.1%) in optB88-vdW and 4.88 (7.8%) in RPBE. So rev-vdW-DF2 missed our pass mark (the same).", "Against 15 barriers of small molecules on Ru, Rh, Ir and NiAl, derived from measurements (three are those of functionals that match molecular beams, one of them RPBE), the mean absolute error was 0.41 eV (46% of the mean size) in rev-vdW-DF2, 0.50 (55%) in r²SCAN+rVV10, 0.35 (39%) in optB88-vdW and 0.16 (18%) in RPBE. On average rev-vdW-DF2 put the 7 from the gas 0.56 eV (77%) too low, the 5 splittings on the surface 0.29 eV (31%) too low and the 3 recombinations 0.28 eV (22%) too high. In rev-vdW-DF2, 29 differences between them of over 0.2 eV (0.87 on average) were 58% off, and 86% had the right sign. So rev-vdW-DF2 missed our pass mark (0.2 eV and 25%, with differences under 50% off and 85% right in sign). RPBE met it. Trends between faces are barely tested. No measured case had a halogen, a precursor or a large ligand, or was on Mo or a silicide.", "Against 9 binding energies of H, O and small molecules on Ru, Rh and Ir, derived from measurements, the mean absolute error was 0.33 eV (29% of the mean size) in rev-vdW-DF2, 0.49 (43%) in r²SCAN+rVV10, 0.33 (29%) in optB88-vdW and 0.29 (25%) in RPBE. In rev-vdW-DF2, all of them were too strong. RPBE's error is mostly that of NH₃ and two alkanes, which it binds too weakly or not at all. In rev-vdW-DF2, 7 differences between them of over 0.2 eV (0.61 on average) were 25% off, and 100% had the right sign. So rev-vdW-DF2 missed our pass mark (0.2 eV and 25%, with differences under 50% off and 85% right in sign). Trends between faces are barely tested. No measured case had a halogen, a precursor or a large ligand, or was on Mo or a compound."], "this_network": {"fragments": 51, "steps": {"with a saddle": 77, "with no saddle on their lowest proposed path": 3, "with an estimated top": 6, "dropped, since a fragment of theirs falls apart by itself": 2}, "layers": 12}, "how_steps_are_given": "Each functional's list is the reaction energy and the barrier (electronic, in eV), and log10 of the rate constant per second at 200, 300 and 400 °C. All are for the bare face, and count from reactants that lie apart, so crowding changes them. A rate is the constant times each reactant's coverage, and a landing's is for one site at its dose's pressure. The bonds and the prefactor are rev-vdW-DF2's, and the prefactor goes with the electronic barrier at 300 °C. The lists of fastest steps rank only scissions, chosen transfers and desorption, and not additions or most other reverse steps, which may be faster.", "cycle": {"simulation": "rev-vdW-DF2's at 400 °C", "outcome": "no growth of Mo", "route": "A closed route for one unit of film, which doesn't run at any useful rate. It's pieced together from the commonest steps in any of that simulation's cycles, with a preference for taking up a co-reactant and for ordinary by-products.", "net": {"reaction": "MoBr4(g) + 2 HCOOH(g) → Mo(s) + 2 CO2(g) + 4 HBr(g)", "electronic energy, and free energy at 200, 300 and 400 °C with each gas at 1 bar, in eV": {"rev-vdW-DF2": [0.85, -1.22, -1.57, -1.91], "r²SCAN+rVV10": [1.37, -0.71, -1.05, -1.4], "optB88-vdW": [1.1, -0.98, -1.32, -1.67], "RPBE": [0.81, -1.27, -1.61, -1.96]}, "agreement": "The functionals agree on the sign at 300 °C, where they differ by up to 0.56 eV, or 40% of its mean size.", "by_other_methods": {"about": "Enthalpy at 298 K, partly from measurement. The gases and the solid's free atoms are in each method, in Gaussians, with rev-vdW-DF2's vibrations. The atoms condense by their elements' measured enthalpies of sublimation (CRC Handbook, 2000), and a compound forms from its elements in rev-vdW-DF2. It has no spin–orbit coupling, whose lowering of a heavy atom would put deposition further downhill. No rate or simulation uses it. Against the tabulated enthalpies of 12 reductions of gaseous halides and oxides by H₂, the mean absolute error was 0.46 eV (20% of the mean size) in ωB97M-V, 0.55 (23%) in ωB97M(2) and 0.35 (15%) in CCSD(T). So ωB97M-V missed our pass mark (0.5 eV and 15%). On the 26 reactions by which the slabs' methods were checked, the mean absolute error was 0.72 eV (21% of the mean size) in ωB97M-V, 0.85 (25%) in ωB97M(2) and 0.32 (9.4%) in CCSD(T). On the 3 that burn ligands, the mean absolute error was 1.68 eV (2.7% of the mean size) in ωB97M-V, 1.68 (2.7%) in ωB97M(2) and 0.32 (2.1%) in CCSD(T) (on the 1 that gave a value). No scored case had Rh or Ir.", "enthalpy_at_25_°C_eV": {"CCSD(T)": -0.43, "ωB97M-V": -0.48, "ωB97M(2)": -0.15}}}, "doses": [{"dose": "MoBr4", "sum": "MoBr4(g) → Mo(s) + 4 Br*", "steps": [{"step": "MoBr4(g) → MoBr4*", "rev-vdW-DF2": [-6.38, 0.0, 3.6, 3.6, 3.5], "r²SCAN+rVV10": [-6.63, 0.0, 3.6, 3.6, 3.5], "optB88-vdW": [-6.23, 0.0, 3.6, 3.6, 3.5], "RPBE": [-4.08, 0.0, 3.6, 3.6, 3.5]}, {"step": "MoBr4* → MoBr2* + 2 Br*, with no saddle by assumption", "note": "Many starts of MoBr4* fell apart as they relaxed on the learned potential PET-MAD, so the simulation lets it split and rejoin with no saddle, beside any path that has one. DFT didn't test that.", "reaction_energy_eV": {"rev-vdW-DF2": -0.76, "r²SCAN+rVV10": -0.69, "optB88-vdW": -0.8, "RPBE": -1.07}}, {"step": "MoBr2* → MoBr* + Br*", "rev-vdW-DF2": [-0.09, 0.23, 10.0, 10.5, 10.8], "r²SCAN+rVV10": [-0.15, 0.16, 10.8, 11.1, 11.3], "optB88-vdW": [-0.06, 0.29, 9.4, 9.9, 10.3], "RPBE": [-0.02, 0.43, 7.9, 8.7, 9.3], "bonds_at_the_saddle": "Mo–Br 3.33 Å", "log10_prefactor": 12.5}, {"step": "MoBr* → Mo* + Br*", "note": "Its lowest proposed path had no saddle. Any further barrier is the height of a pose on that path over the lowest one.", "rev-vdW-DF2": [-0.31, 0.0, 13.0, 13.1, 13.1], "r²SCAN+rVV10": [-0.32, 0.0, 13.0, 13.1, 13.1], "optB88-vdW": [-0.29, 0.0, 13.0, 13.1, 13.1], "RPBE": [-0.22, 0.0, 12.9, 12.8, 12.7], "log10_prefactor": 13.1}, {"step": "Mo* → Mo(s)", "reaction_energy_eV": {"rev-vdW-DF2": -1.12, "r²SCAN+rVV10": -1.18, "optB88-vdW": -1.03, "RPBE": -0.99}}]}, {"dose": "HCOOH", "sum": "2 HCOOH(g) + 4 Br* → 2 CO2(g) + 4 HBr(g)", "steps": [{"step": "HCOOH(g) → HCOOH*", "times": "2", "rev-vdW-DF2": [-1.69, 0.0, 5.1, 5.0, 5.0], "r²SCAN+rVV10": [-1.93, 0.0, 5.1, 5.0, 5.0], "optB88-vdW": [-1.72, 0.0, 5.1, 5.0, 5.0], "RPBE": [-0.67, 0.0, 5.1, 5.0, 5.0]}, {"step": "HCOOH* → COOH* + H*", "times": "2", "rev-vdW-DF2": [-0.42, 0.42, 10.2, 10.8, 11.2], "r²SCAN+rVV10": [-0.53, 0.41, 10.3, 10.9, 11.3], "optB88-vdW": [-0.34, 0.49, 9.4, 10.1, 10.7], "RPBE": [-0.51, 0.29, 11.6, 12.0, 12.2], "bonds_at_the_saddle": "C–H 1.40 Å", "log10_prefactor": 14.5}, {"step": "COOH* → CO2* + H*", "times": "2", "rev-vdW-DF2": [-0.83, 0.7, 7.1, 8.1, 8.8], "r²SCAN+rVV10": [-0.87, 0.79, 6.2, 7.3, 8.1], "optB88-vdW": [-0.86, 0.73, 6.8, 7.8, 8.6], "RPBE": [-0.68, 0.82, 5.8, 7.0, 7.9], "bonds_at_the_saddle": "O–H 1.30 Å", "log10_prefactor": 14.2}, {"step": "CO2* → CO2(g)", "times": "2", "rev-vdW-DF2": [1.55, 1.55, 0.1, 3.0, 5.0], "r²SCAN+rVV10": [1.77, 1.77, -2.2, 1.0, 3.3], "optB88-vdW": [1.54, 1.54, 0.2, 3.1, 5.1], "RPBE": [0.58, 0.58, 10.5, 11.6, 12.3], "log10_prefactor": 16.7}, {"step": "Br* + H* → HBr*", "times": "4", "rev-vdW-DF2": [2.56, 2.64, -13.7, -8.8, -5.3], "r²SCAN+rVV10": [2.78, 2.86, -16.1, -10.8, -7.0], "optB88-vdW": [2.56, 2.62, -13.5, -8.6, -5.2], "RPBE": [2.48, 2.48, -12.5, -7.8, -4.5], "bonds_at_the_saddle": "Br–H 1.47 Å", "log10_prefactor": 14.4}, {"step": "HBr* → HBr(g)", "times": "4", "rev-vdW-DF2": [0.52, 0.52, 9.7, 10.5, 11.1], "r²SCAN+rVV10": [0.58, 0.58, 9.0, 9.9, 10.6], "optB88-vdW": [0.5, 0.5, 9.8, 10.6, 11.2], "RPBE": [-0.05, 0.0, 13.0, 13.1, 13.1], "log10_prefactor": 15.1}]}]}, "competing_reactions": {"fastest_steps_of_each_reactant_and_ligand": {"MoBr4*": [{"step": "MoBr4* → MoBr2* + 2 Br*, with no saddle by assumption", "values": "as above"}, {"step": "MoBr4* → MoBr* + 3 Br*", "note": "Its top isn't a converged saddle, but is held where a learned potential's was. In DFT further bonds parted beyond its top. No minimum was found for MoBr3*, whose pieces stand for it.", "rev-vdW-DF2": [-0.85, 0.0, 12.1, 12.1, 12.1], "r²SCAN+rVV10": [-0.84, 0.0, 12.2, 12.1, 12.1], "optB88-vdW": [-0.86, 0.0, 12.1, 12.1, 12.1], "RPBE": [-1.09, 0.0, 12.1, 12.1, 12.1], "log10_prefactor": 12.1}, {"step": "MoBr4* → MoBr4(g)", "rev-vdW-DF2": [6.38, 6.38, -49.0, -37.4, -29.2], "r²SCAN+rVV10": [6.63, 6.63, -51.6, -39.5, -31.0], "optB88-vdW": [6.23, 6.23, -47.4, -36.1, -28.1], "RPBE": [4.08, 4.08, -24.5, -17.1, -12.0], "log10_prefactor": 18.7}], "HCOOH*": [{"step": "HCOOH* → HCO* + OH*", "rev-vdW-DF2": [-1.5, 0.25, 11.0, 11.5, 11.7], "r²SCAN+rVV10": [-1.63, 0.28, 10.7, 11.2, 11.5], "optB88-vdW": [-1.49, 0.22, 11.3, 11.7, 12.0], "RPBE": [-1.39, 0.21, 11.4, 11.8, 12.0], "bonds_at_the_saddle": "C–O 1.89 Å", "log10_prefactor": 13.7}, {"step": "HCOOH* → COOH* + H*", "values": "as above"}, {"step": "HCOOH* → CHOH* + O*", "rev-vdW-DF2": [-1.13, 0.38, 9.3, 10.0, 10.5], "r²SCAN+rVV10": [-1.21, 0.4, 9.1, 9.8, 10.3], "optB88-vdW": [-1.1, 0.36, 9.5, 10.1, 10.6], "RPBE": [-1.12, 0.39, 9.2, 9.9, 10.4], "bonds_at_the_saddle": "O–C 1.92 Å", "log10_prefactor": 13.3}, {"step": "HCOOH* → HCOOH(g)", "rev-vdW-DF2": [1.69, 1.69, 0.1, 3.2, 5.3], "r²SCAN+rVV10": [1.93, 1.93, -2.5, 1.0, 3.5], "optB88-vdW": [1.72, 1.72, -0.2, 2.9, 5.0], "RPBE": [0.67, 0.67, 11.0, 12.1, 12.9], "log10_prefactor": 18.0}]}, "the_precursor_alone": {"about": "One dose and purge of the precursor on the clean face at 400 °C, in rev-vdW-DF2's simulation.", "gases_given_off_less_taken_up_per_nm2": {"MoBr4(g)": -1.8, "Br2(g)": 0.088}, "left_on_each_nm2": {"Br*": 7.2}, "one_of_its_routes": "MoBr4(g) → Mo(s) + 4 Br*", "steps": [{"step": "MoBr4(g) → MoBr4*", "values": "as above"}, {"step": "MoBr4* → MoBr2* + 2 Br*, with no saddle by assumption", "values": "as above"}, {"step": "MoBr2* → MoBr* + Br*", "values": "as above"}, {"step": "MoBr* → Mo* + Br*", "values": "as above"}, {"step": "Mo* → Mo(s)", "values": "as above"}]}, "by_thermodynamics": {"about": "Each reactant's most favourable overall reaction by itself or with the film, whatever its rate, among the calculated solids and this network's gases, by rev-vdW-DF2's free energy at 300 °C.", "MoBr4": {"reaction": "Mo(s) + MoBr4(g) → 2 MoBr2(s)", "electronic energy, and free energy at 200, 300 and 400 °C with each gas at 1 bar, in eV": {"rev-vdW-DF2": [-2.62, -1.41, -1.17, -0.94], "r²SCAN+rVV10": [-2.61, -1.39, -1.16, -0.92], "optB88-vdW": [-2.76, -1.55, -1.31, -1.08], "RPBE": [-1.09, 0.12, 0.36, 0.59]}, "agreement": "The functionals disagree on the sign at 300 °C, where they differ by up to 1.67 eV, or 167% of its mean size."}, "HCOOH": {"reaction": "3 Mo(s) + HCOOH(g) → Mo2C(s) + MoO2(s) + H2(g)", "electronic energy, and free energy at 200, 300 and 400 °C with each gas at 1 bar, in eV": {"rev-vdW-DF2": [-2.92, -2.76, -2.68, -2.61], "r²SCAN+rVV10": [-3.05, -2.89, -2.81, -2.74], "optB88-vdW": [-3.18, -3.03, -2.95, -2.87], "RPBE": [-1.71, -1.56, -1.48, -1.4]}, "agreement": "The functionals agree on the sign at 300 °C, where they differ by up to 1.47 eV, or 59% of its mean size."}}, "decomposition_in_the_gas": {"method": "Single points in Gaussian bases in our DFT code, on PBE0-D3(BJ) structures, for the single steps that a search with the learned potential OrbMol-v2 found likeliest. Saddles have transition-state theory's rates, and bonds that break without one a ceiling, from rejoining at every collision. The rates are for 10 Pa of the vapour in 100 Pa of N2, and are forward ones alone, so less is lost where the products rejoin. Surfaces, chains and routes of several steps aren't counted, and can be far faster. Against 5 measured rates of silanes' and aluminium alkyls' eliminations at high pressure, the rates were off by a mean factor of 18.1 in ωB97M-V, 19.8 in PBE0-D3(BJ) and 86.0 in r²SCAN-D4. As free-energy barriers, in ωB97M-V, 8 differences between them of over 0.2 eV (0.68 on average) were 29% off, and 100% had the right sign. So ωB97M-V missed our pass mark (tenfold, with differences under 50% off and 85% right in sign). No transition metal's rate was checked, nor the slowing at low pressure. These rates aren't in the simulation.", "MoBr4": {"fastest_at_400_°C": "MoBr4 → MoBr3 + Br", "log10 of a ceiling on the calculated channels' forward rate per second at 200, 300 and 400 °C": {"ωB97M-V": [-12.1, -7.7, -4.7], "PBE0-D3(BJ)": [-14.4, -9.6, -6.3], "r²SCAN-D4": [-16.7, -11.4, -7.8], "ωB97M(2)": [-14.8, -9.8, -6.5], "CCSD(T)": [-13.7, -9.0, -5.8]}}, "HCOOH": {"fastest_at_400_°C": "HCOOH → H2O + CO", "log10 of the calculated channels' forward rate per second at 200, 300 and 400 °C": {"ωB97M-V": [-18.4, -13.1, -9.4], "PBE0-D3(BJ)": [-18.0, -12.8, -9.1], "r²SCAN-D4": [-16.7, -11.7, -8.2], "ωB97M(2)": [-18.3, -13.0, -9.3], "CCSD(T)": [-18.4, -13.1, -9.3]}}}}, "simulated_growth": {"about": "Simulated every 25 °C. Growth is the metal's atoms a nm² in the last cycle, and counts from 0.15. It's unlimited, as in chemical vapour deposition, if it's over 30 or if a dose of the precursor by itself still deposits over a quarter as much after 200 to 1,900 s of it, on the shared steps, which lack any traps or routes that this cycle's add. That deposit may then still be changing, by tenfold or more. What one reactant deposits otherwise is named at about that share, and etching is a net loss of the metal. Such rates assume an endless supply of gas. Self-limited growth needn't be saturated, since the cycle may clear the residues that stop a reactant by itself. A window is where growth is self-limited, the metal's share of the deposit is within 9 at.% of the film's, the precursor doesn't go on depositing with its residues, and no foreign solid is named. One is named only if it's favoured at the end of every dose (in unlimited growth, of the precursor's), among the elements and the incomplete set of compounds, nearly all binary, that were calculated. The face also has to hold over one atom a nm² of each of its foreign elements, even if only in whole ligands, so a solid may be favoured within a window too. Of several, the one that gains most for each of its atoms is named, though another may be more stable. All four functionals put every checked deposition from a halide, a carbonyl or RuO4 too far uphill, by about half of its enthalpy's mean size, so a lack of growth, or etching, may be false even where they agree.", "doubt": "Up to 400 °C the film is etched as MoOBr3 in only some functionals (300 °C in RPBE), so that may be their error. Up to 400 °C the film is etched as MoO2Br2 in only some functionals (325 to 400 °C in RPBE), so that may be their error.", "rev-vdW-DF2": {"outcomes": {"50 to 375 °C": "no growth of Mo, with solid MoBr2 favoured", "400 to 425 °C": "no growth of Mo", "450 to 650 °C": "unlimited growth"}, "°C": [100, 150, 200, 250, 300, 350, 400], "Mo in a cycle": [0, 0, 0, 0, 0, 0, 0.048], "Mo from the precursor alone": [0, 0, 0, 0, 0, 0.02, 0.054], "at_400_°C_where_the_cycles_give_no_growth": {"left_on_each_nm2": {"O*": 10, "Br*": 2.1}, "most_limiting_step": "2 Br* → Br2(g), in the dose and purge of MoBr4. Its barrier on the bare face is 5.62 eV. Made ten times faster both ways, it raises the growth a few cycles later from 0.048 to 0.2, the most of 24 tried that pile up no residue. Over the last 20 of 200 more cycles the mean growth is 0.2 with that haste, and 0.048 without."}}, "r²SCAN+rVV10": {"outcomes": {"50 to 425 °C": "no growth of Mo, with solid MoBr2 favoured", "450 to 550 °C": "no growth of Mo", "575 to 650 °C": "unlimited growth"}, "°C": [100, 150, 200, 250, 300, 350, 400], "Mo in a cycle": [0, 0, 0, 0, 0, 0, 0], "Mo from the precursor alone": [0, 0, 0, 0, 0, 0, 0], "at_400_°C_where_the_cycles_give_no_growth": {"left_on_each_nm2": {"O*": 6.5, "Br*": 4.4}}}, "optB88-vdW": {"outcomes": {"50 to 375 °C": "no growth of Mo, with solid MoBr2 favoured", "400 to 450 °C": "no growth of Mo", "475 °C": "unlimited growth, with solid MoBr2 favoured", "500 to 650 °C": "unlimited growth"}, "°C": [100, 150, 200, 250, 300, 350, 400], "Mo in a cycle": [0, 0, 0, 0, 0, 0.0066, 0.021], "Mo from the precursor alone": [0, 0, 0, 0, 0, 0.0088, 0.022], "at_400_°C_where_the_cycles_give_no_growth": {"left_on_each_nm2": {"O*": 13, "Br*": 0.48}, "most_limiting_step": "2 Br* → Br2(g), in the dose and purge of MoBr4. Its barrier on the bare face is 5.60 eV. Made ten times faster both ways, it raises the growth a few cycles later from 0.021 to 0.095, the most of 28 tried that pile up no residue. Over the last 20 of 200 more cycles the mean growth is 0.095 with that haste, and 0.021 without."}}, "RPBE": {"outcomes": {"50 to 275 °C": "no growth of Mo", "300 to 650 °C": "etching"}, "°C": [100, 150, 200, 250, 300, 350, 400], "Mo in a cycle": [0, 0, 0, -0.0076, -0.77, -2.6, -3.9], "Mo from the precursor alone": [0, 0, 0, 0, 0, -0.1, -1.0], "at_275_°C_where_the_cycles_give_no_growth": {"left_on_each_nm2": {"Br*": 6.8, "O*": 0.48}}}, "rev-vdW-DF2, if every adsorbate crowds every other": {"50 to 325 °C": "no growth of Mo, with solid MoBr2 favoured", "350 to 425 °C": "no growth of Mo, with solid C favoured", "450 to 475 °C": "unlimited growth, with solid C favoured", "500 to 650 °C": "unlimited growth"}, "rev-vdW-DF2, if a metal atom can join or leave the film with one halogen, as at a kink": {"50 to 375 °C": "no growth of Mo, with solid MoBr2 favoured", "400 to 425 °C": "no growth of Mo", "450 to 650 °C": "unlimited growth"}}, "one_simulated_cycle": {"about": "Cycle 100 of rev-vdW-DF2's simulation at 400 °C, on each nm². Only the largest amounts are given.", "doses": [{"dose": "MoBr4", "gases_given_off_less_taken_up": {"MoBr4(g)": -10, "MoOBr3(g)": 10, "Br2(g)": 2.6, "MoOBr4(g)": 0.014}, "left_after_its_purge": {"Br*": 7.2}}, {"dose": "HCOOH", "gases_given_off_less_taken_up": {"HCOOH(g)": -140, "H2(g)": 140, "CO2(g)": 130, "CO(g)": 10, "Br2(g)": 2.5, "HBr(g)": 0.034, "Br(g)": 0.027}, "left_after_its_purge": {"O*": 10, "Br*": 2.1}}]}, "simulated_window_up_to_400_°C": {"rev-vdW-DF2": "none", "r²SCAN+rVV10": "none", "optB88-vdW": "none", "RPBE": "none", "agreement": "No functional has one.", "rev-vdW-DF2, if every adsorbate crowds every other": "none", "rev-vdW-DF2, if a metal atom can join or leave the film with one halogen, as at a kink": "none"}}